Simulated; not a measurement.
{"formula": "HfMo2O8", "space_group": "P-31c", "property": "point defect", "of": {"defect": "Mo vacancy"}, "method": {"name": "r²SCAN+rVV10 supercell at one k-point, searched from several starting structures in PBEsol, corrected for its size, and set against HSE06's band edges", "program": "VASP 6.6.1, with our DFT code for the band edges and the permittivity, and pydefect 0.10.1 for the correction", "known_error": "This sort of defect wasn't checked systematically, but donors' levels deeper than 0.1 eV were 0.4 eV from measured ones on average, and anion vacancies' 0.6 eV; formation energies were 0.5 eV off for Schottky and Frenkel pairs, nearly all in halides, and a like calculation of neutral oxygen vacancies was 0.8 eV off."}, "notes": ["Charges from +2 to −6 were calculated, in a supercell of 66 atoms whose images lie 10.1 Å apart. There, at one mean-value k-point, away from Γ, VASP relaxed 75 defect structures with PBEsol, and then, with r²SCAN+rVV10, the best at each charge that the defect held. A relaxation stops, often at its first step in the second functional, once it is predicted to gain under 4 meV more in the first or 8 meV in the second, and that gain is counted. One that runs out of steps may have up to 50 meV left. The size correction (after Kumagai and Oba) uses a static permittivity of 7.2 to 13.3 by axis.", "Only the nearest neighbours are listed, so longer bonds may be left out.", "The remaining notes are on the crystal's structure and ground state.", "A real form can lie above another if it is made at high pressure or temperature. DFT can also misrank two forms, as r²SCAN puts rutile above anatase, and hcp Co above bcc.", "In a wide-gap oxide of Ti, V, Nb, Ta, Mo or W, the gap in r²SCAN+rVV10 is typically 0 to 15% below the measured edge of absorption, by our tests."], "caution": "Some of these results are doubtful; see the notes after them.", "structure": {"cell": {"a": 10.069, "c": 11.401}, "sites": [["Hf", "2b", 0, 0, 0], ["Hf", "4f", "1/3", "2/3", 0.0296], ["Mo", "12i", 0.0166, 0.3429, 0.6529], ["O", "12i", 0.0052, 0.1693, 0.1047], ["O", "12i", 0.0514, 0.3643, 0.8001], ["O", "12i", 0.1634, 0.4966, 0.1307], ["O", "12i", 0.1618, 0.5008, 0.5721]], "relaxed_in": "r²SCAN+rVV10", "starting_structure": "a calculated one from the Materials Project"}, "values": {"stable_charges": null, "transition_levels": null, "formation_energy_with_fermi_level_at_valence_band_top_eV": null, "formation_energy_with_fermi_level_in_mid_gap_eV": null}, "ground_state": {"method": "r²SCAN+rVV10", "program": "our DFT code", "energy_above_hull_meV_per_atom": 22, "magnetic_order": "none"}, "notes_on_the_results": {"notes": ["The band edges are HSE06's, by our DFT code, 4.7 eV apart. Aligned by the mean electrostatic potential, HSE06's valence-band top lies 0.67 eV below r²SCAN+rVV10's, and its conduction-band bottom 0.38 eV above r²SCAN+rVV10's, whose gap is 3.62 eV with the supercell's settings. These values leave out spin–orbit coupling, which narrows the ground state's gap by 0.07 eV. Unless it is said below, a deep level stays put while those edges move, so its depth changes by that edge's shift.", "The defect's levels aren't settled, since at a charge of 0 a run didn't finish or didn't settle, and at a charge of −2 and −4 the whole cell rearranged. Started from the same rearrangement, the perfect supercell gains nothing that matters in PBEsol, so the rearrangement is the defect's own, and reaches too far for this cell.", "The study goes on without counting those runs of the defect, so none of the numbers below is settled. As the Fermi level rises through the gap, the defect's charge goes from +2 to +1, then 0, then −1, then −2, then −4, then −6. (+2/+1) lies 1.44 eV above the valence-band top and 3.22 eV below the conduction-band bottom. (+1/0) lies 2.93 eV above the valence-band top and 1.73 eV below the conduction-band bottom. (0/−1) lies 3.27 eV above the valence-band top and 1.40 eV below the conduction-band bottom. (−1/−2) lies 3.41 eV above the valence-band top and 1.25 eV below the conduction-band bottom. (−2/−4) lies 3.50 eV above the valence-band top and 1.17 eV below the conduction-band bottom. It takes more than one electron at once (negative U), and there the charge −3 lies 0.35 eV higher. (−4/−6) lies 4.13 eV above the valence-band top and 0.53 eV below the conduction-band bottom. It takes more than one electron at once (negative U), and there the charge −5 lies 0.41 eV higher.", "At a charge of −6, one O atom nearby moves 1.1 Å away from the site, and then has 1 Mo at 1.73 Å, while one other O atom moves 0.7 Å. At a charge of −4, one O atom nearby moves 1.0 Å, and then has 1 O at 1.42 Å, while 2 other O atoms move 0.8 to 0.9 Å. At a charge of −2, one O atom nearby moves 1.7 Å, into the empty site, and then has 2 O at 1.43 Å. At a charge of −1, with one unpaired electron and 90% of the atoms' spin on three O, one O atom nearby moves 2.1 Å, into the empty site, and then has 2 O at 1.36 Å. At a charge of 0, one O atom nearby moves 1.6 Å, into the empty site, and then has 2 O at 1.42 Å, while one other O atom moves 1.6 Å towards the site, and 4 atoms have between them formed 3 O–O bonds of 1.42 Å.", "Formation energy, not settled: 6.68 eV with the Fermi level in mid-gap (2.91 eV at the valence-band top and 1.24 eV at the conduction-band bottom), under the conditions of growth that favour the defect most, with a chemical potential, counted from the element at 0 K, of −5.08 eV for Mo, in equilibrium with O₂ gas at 1000 K and 1 bar and solid MoO₃. Under the conditions that favour it least, it costs 1.68 eV more. These energies put the crystal 19 meV per atom above its competing phases of other formulas, which is within the functional's error, so it is taken as level with them, which narrows the chemical potentials' range or fixes them.", "At a charge of 0 the defect can capture a hole from the valence-band top, which frees 2.93 eV. Its luminescence isn't settled, since its levels aren't, so these numbers are only for information. The atoms then move, by 9.4 amu^½ Å in mass-weighted distance, and give 1.98 eV to phonons, so the emission peaks at 0.95 eV. Of that relaxation, 0.34 eV is the correction for the cell's size, mostly for the ions' polarisation beyond it. The motion and its forces are only those within the cell. By the forces that set off that motion, the phonons' mean energy is 53 meV, and so the Huang–Rhys factor is 38. That makes the band 0.76 eV wide at half its height in the cold, and 0.87 eV at 300 K. The two states' parabolas cross 0.11 eV up, which is the classical barrier to capture without light. Any error in HSE06's gap passes into these energies.", "At a charge of +2, 0, −2 and −4 at least one starting structure didn't settle, or rearranged the whole cell, and is left out. At a charge of −4 or above, the vacancy's holes can bond the anions around it in many ways. So further starting structures brought those anions together, or moved one towards the empty site. The most promising new structures, if any, were also relaxed in r²SCAN+rVV10, and count where it finds them clearly lower. A still lower one isn't ruled out. At a charge of −6 the correction for the cell's size is 5.1 eV. It takes the charge as a point, and hasn't been tested here at so high a charge, so what rests on that state is less sure than usual.", "These further numbers aren't settled. States at a charge of −2 and −4 aren't counted, since the whole cell rearranged. If they are counted, then by r²SCAN+rVV10's own states, at +2, +1, 0, −1, −2, −3, −4, −5 and −6, (+1/−2) lies 1.77 eV below the conduction-band bottom, (−2/−4) lies 0.76 eV below the conduction-band bottom and (−4/−6) lies 0.47 eV below the conduction-band bottom.", "The remaining notes are on the crystal's structure and ground state.", "The crystal lies 22 meV per atom above another structure of this formula, one from the Materials Project in space group C2/c."]}, "run_times": {"this_property": ["Our DFT code, r²SCAN single point (66 atoms, 12 k-points): 25 s on 4 vCPUs (AMD EPYC).", "Our DFT code, r²SCAN single point (66 atoms, 4×4×4 k-mesh): 26 s on 16 vCPUs (AMD EPYC).", "Our DFT code, r²SCAN single point with band energies, 3 runs (66 atoms): from 20 s (12 k-points, bands at 10 k-points) to 33 s (12 k-points, bands at 13 k-points) on 16 vCPUs (AMD EPYC), summing to 75 s.", "Our DFT code, HSE06 single point with band energies (66 atoms, 2×2×2 k-mesh, bands at 1 k-point): 5.0 min on 32 vCPUs (AMD EPYC).", "Our DFT code, r²SCAN DFPT Γ-point phonons, permittivity and Born charges with their ground state (66 atoms, 12 k-points, further k-points of its own for the field's response): 7.9 min on 16 vCPUs (AMD EPYC).", "pydefect, finite-size charge corrections, 81 runs: 2 to 3 s each on 4 vCPUs, summing to 3.4 min.", "Its runs, timed or not, include those on the perfect crystal, and any on an element, but not those behind its hull of competing phases."]}}